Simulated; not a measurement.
{"formula": "Ag2ThBr8", "space_group": "C2/m", "property": "effective masses", "method": {"name": "r²SCAN+rVV10 without spin–orbit coupling or phonons, as the bare bands' conductivity masses, averaged over each edge's carriers at 300 K", "program": "The DFT code and BoltzTraP2 26.3.1"}, "notes": ["A carrier's mass is the harmonic mean over directions.", "The distance to the next band is the least at one k-point, among the states within 0.1 eV of the edge.", "Values are capped at 50 mₑ. A heavier mass is only rough, and the interpolation's noise can make it far too light.", "In reality an actinide's 5f bands are much changed by spin–orbit coupling and by correlation, which are left out, so the figures for any edge that is made of them are only a rough guide.", "Coordinates of k are in the reciprocal axes of the conventional cell.", "The remaining notes are on the crystal's structure and ground state.", "The gap of a halide in r²SCAN+rVV10 is typically 25 to 35% too narrow, by our tests."], "caution": "Some of these results are doubtful; see the notes after them.", "structure": {"cell": {"a": 10.885, "b": 10.73, "c": 6.936, "beta": 111.57}, "sites": [["Ag", "4i", 0.1457, 0, 0.604], ["Th", "2a", 0, 0, 0], ["Br", "4i", 0.2568, 0, 0.3273], ["Br", "4i", 0.4276, 0, 0.826], ["Br", "8j", 0.0848, 0.1918, 0.7952]], "relaxed_in": "r²SCAN+rVV10", "starting_structure": "a calculated one from the Alexandria database"}, "values": {"electron_mass_mₑ": 3.0, "electron_masses_by_direction_mₑ": {"at 24° from [101]": 1.0, "at 3° from [10−1]": 35, "along b": "over 50"}, "electron_mass_within_layers_mₑ": 2.0, "electron_density_of_states_mass_mₑ": 11, "effective_density_of_conduction_states_at_300_K_per_cm3": 9.4e+20, "conduction_bottom_at": "zone-boundary point k = (0.5, 0.5, 0)", "distance_to_the_next_conduction_band_eV": 1.49, "hole_mass_mₑ": 1.6, "hole_masses_by_direction_mₑ": {"at 7° from the normal to the bc plane": 0.76, "at 7° from c": 2.4, "along b": 6.3}, "hole_mass_within_layers_mₑ": 1.2, "hole_density_of_states_mass_mₑ": 3.7, "effective_density_of_valence_states_at_300_K_per_cm3": 1.8e+20, "valence_top_at": "zone-boundary point k = (0.5, 0.5, 0)", "distance_to_the_next_valence_band_eV": 0.0}, "ground_state": {"method": "r²SCAN+rVV10", "program": "dft", "energy_above_hull_meV_per_atom": 84, "magnetic_order": "none"}, "notes_on_the_results": {"notes": ["Electrons, whose edge lies at the zone-boundary point k = (0.5, 0.5, 0): 1.04 mₑ at 24° from [101], 34.6 at 3° from [10−1] and 2200 along b, with a harmonic mean of 3.03. Within the layers the mass runs from 1.04 mₑ at 24° from [101] to 34.6 at 3° from [10−1], with a harmonic mean of 2.02. Their density-of-states mass, with all bands and valleys, is 11.2 mₑ. At the edge's own wavevector, the next band lies 1.86 eV higher. Among the states within 0.1 eV of the edge, that vertical distance falls to about 1.49 eV."], "on_the_method": {"known_error": "We have no test on bands as narrow as its electrons', whose masses depend strongly on the functional, and whose real carriers often hop as small polarons."}}, "run_times": {"this_property": ["r²SCAN+rVV10 single point with band energies, 6 runs (11 atoms, 36 k-points): from 7 s (bands at 47 k-points) to 16 s (bands at 281 k-points) on 16 vCPUs, summing to 66 s.", "r²SCAN+rVV10 single point with band energies (11 atoms, 36 k-points, bands at 1 k-point): 9 s on 4 vCPUs (AMD EPYC).", "BoltzTraP2, band interpolation and Boltzmann transport (11 atoms, 4 bands, 633 irreducible k-points): 21 s on 4 vCPUs (AMD EPYC).", "Together these used 20 vCPU-minutes."]}}